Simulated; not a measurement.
{"formula": "Na2HgIn2I6", "space_group": "P-1", "property": "orbital make-up of the electronic states", "method": {"name": "r²SCAN+rVV10, with Löwdin's projections of the states", "program": "our DFT code", "known_error": "In our tests on 61 crystals, our DFT code and VASP agreed within 0.05 eV on a centre and 1 point on a share nine times in ten, but another choice of orbitals often changes a share by 10 to 60% of itself, and typically moves a centre by 0.1 eV, or by 0.3 for an early metal's d and 0.7 for a metal's p."}, "notes": ["Our DFT code projects the states on free atoms' orbitals, made orthogonal by Löwdin's method, and our own script averages over energy, so counts and shares are approximate.", "A shell's centre is the mean energy of the middle 80% of its filled states, over all its element's atoms, and its marks are the means around their 10% and 90% points. Its count includes its share of the bonds, so a formally empty shell has one too.", "Energies are from the valence-band top, and states are counted down to −17 eV. A shell may have gaps between its marks, so its centre is a mean and needn't be a level. Weight in a distant band can pull a mark far out, and the centre too.", "The shares of the highest filled and the lowest empty state are means over any states that are degenerate with them. Those within 0.3 eV can differ, since a flatter band nearby can outweigh that state.", "The rest of the states lies in shells that aren't named, such as most elements' outer s, or in no orbital, as between the atoms. Most metals' empty p shells aren't projected on, so their neighbours' counts and shares take in part of that weight.", "These states are calculated without spin–orbit coupling, which would split Hg 5d, I 5p and In 5p.", "The remaining notes are on the crystal's structure and ground state.", "The gap of a halide in r²SCAN+rVV10 is typically 25 to 35% too narrow, by our tests."], "caution": "The crystal's structure or ground state is in some doubt; see the notes after the results.", "structure": {"cell": {"a": 6.593, "b": 8.101, "c": 10.891, "alpha": 108.98, "beta": 95.64, "gamma": 111.73}, "sites": [["Na", "2i", 0.44, 0.2713, 0.6076], ["Hg", "1a", 0, 0, 0], ["In", "2i", 0.2936, -0.0095, 0.1834], ["I", "2i", 0.1441, 0.851, 0.3812], ["I", "2i", 0.3561, 0.6448, 0.6486], ["I", "2i", 0.4705, 0.2371, 0.8941]], "relaxed_in": "r²SCAN+rVV10", "starting_structure": "a calculated one from the Alexandria database"}, "values": {"filled_shells": {"Hg 5d": {"electrons_per_atom": 9.9, "centre_eV": -6.23, "lower_mark_eV": -6.9, "upper_mark_eV": -5.9}, "In 5s": {"electrons_per_atom": 1.4, "centre_eV": -4.55, "lower_mark_eV": -9.3, "upper_mark_eV": -0.3}, "In 5p": {"electrons_per_atom": 1.7, "centre_eV": null, "lower_mark_eV": null, "upper_mark_eV": -0.5}, "I 5p": {"electrons_per_atom": 5.4, "centre_eV": -1.78, "lower_mark_eV": -3.3, "upper_mark_eV": -0.9}}, "shares_within_0.3_eV_of_the_valence_band_top_percent": {"I 5p": 51, "In 5p": 23, "In 5s": 22, "the rest": 4}, "shares_within_0.3_eV_of_the_conduction_band_bottom_percent": {"In 5s": 42, "I 5p": 33, "In 5p": 5, "Hg 5d": 1, "the rest": 19}, "shares_of_the_highest_filled_state_percent": {"I 5p": 52, "In 5s": 23, "In 5p": 22, "the rest": 4}, "shares_of_the_lowest_empty_state_percent": {"In 5s": 46, "I 5p": 33, "In 5p": 4, "Hg 5d": 1, "the rest": 17}}, "ground_state": {"method": "r²SCAN+rVV10", "program": "our DFT code", "energy_above_hull_meV_per_atom": 68, "magnetic_order": "none"}, "notes_on_the_results": {"notes": ["Part of In 5p lies far down, among the s bands, which pull its lower mark down to −12.0 eV, and can pull its centre too, which comes out at −3.58 eV, so neither is given as a value.", "The remaining notes are on the crystal's structure and ground state.", "The crystal's strongest bonds, judged by their lengths, formed layers before its relaxation, and now form a three-dimensional network."]}, "run_times": {"this_property": ["Our DFT code, r²SCAN+rVV10 single point with density of states (11 atoms, 60 k-points, 480-point k-mesh for the density of states): 99 s on 16 vCPUs (Intel Xeon)."]}}